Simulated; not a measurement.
{"formula": "Pa6CCl15", "space_group": "I4mm", "property": "band gap", "method": {"name": "HSE06, without phonons or spin–orbit coupling", "program": "dft", "known_error": "We have no test on such magnets, and in our tests on four magnetic dioxides of actinides HSE06 missed the measured gap by 0.3 eV on average."}, "notes": ["The least direct gap is taken within one spin.", "Spin–orbit coupling, which is left out, splits the 5f bands of protactinium, and may change this gap markedly.", "Coordinates of k are in the reciprocal axes of the conventional cell.", "The remaining notes are on the crystal's structure and ground state.", "Few compounds of Pa have been made, so a missing competing phase is likelier than usual.", "A partly filled 5f shell has several states in r²SCAN, and a calculation can end in one that is up to 0.1 eV per atom above the lowest, with another gap and another ranking of the magnetic orders. An order of the 5f electrons can distort a crystal far more here than it really does: in our tests it strained a cubic one by 3.5%.", "r²SCAN puts the filled 5f levels of protactinium too high and the empty ones too low, so the real gap may be much wider than r²SCAN's, as it was by 1.5 to 2 eV in our tests of three dioxides.", "r²SCAN+rVV10 can choose the wrong magnetic order, or give one to a crystal that really has none."], "caution": "The crystal's structure or ground state is in some doubt; see the notes after the results.", "values": {"band_gap_eV": 0.91, "gap_type": "indirect", "valence_top_at": "zone-boundary point k = (0.5, 0.5, 0.5)", "conduction_bottom_at": "Γ", "least_direct_gap_eV": 1.15, "least_direct_gap_at": "zone-boundary point k = (0.5, 0, 0.5)", "band_gap_with_spin_orbit_eV": null, "sizes_of_the_largest_moments_within_atomic_spheres_μB": {"Pa": 0.87}}, "structure": {"cell": {"a": 10.555, "c": 10.601}, "sites": [["Pa", "2a", 0, 0, 0], ["Pa", "2a", 0, 0, 0.4736], ["Pa", "8d", 0.2352, 0, 0.224], ["C", "2a", 0, 0, 0.2382], ["Cl", "2a", 0, 0, 0.7325], ["Cl", "4b", 0, 0.5, 0.2237], ["Cl", "8c", 0.2438, 0.2438, 0.7266], ["Cl", "8d", 0.2547, 0, 0.4808], ["Cl", "8d", 0.2559, 0, 0.9703]], "relaxed_in": "r²SCAN+rVV10", "starting_structure": "a calculated one from the Alexandria database"}, "ground_state": {"method": "r²SCAN+rVV10", "program": "dft", "energy_above_hull_meV_per_atom": 77, "band_gap_eV": 0.55, "band_gap_with_spin_orbit_eV": 0.39, "magnetic_order": "ferrimagnetic"}, "notes_on_the_results": {"notes": ["Both edges belong to the minority spin.", "The moments change markedly in HSE06: one on Pa is 0.64 μB and has turned over, against 0.49 μB in r²SCAN+rVV10.", "HSE06 with spin–orbit coupling isn't set up here for magnets. The change that the coupling makes in r²SCAN+rVV10 would leave a gap of 0.75 eV, but what it does to this partly filled shell there needn't hold in HSE06.", "The remaining notes are on the crystal's structure and ground state.", "The crystal's relaxation began in space group Im-3m with 22 atoms in the primitive cell, and didn't keep that symmetry.", "The ground state's moments on protactinium are the spins alone, without the orbital moments that spin–orbit coupling brings. The real moments on protactinium, and their order, may be quite different, or they may vanish."]}, "run_times": {"this_property": ["HSE06 single point with band energies (22 atoms, 16 k-points, bands at 2 k-points, spin-polarised): 11 min on 16 vCPUs (Intel Xeon).", "HSE06 single point with band energies (22 atoms, 16 k-points, bands at 2 k-points, spin-polarised): 9.6 min on 32 vCPUs (Intel Xeon).", "PBEsol+U single point, 2 runs (22 atoms, 4 k-points, spin-polarised): 48 s to 7.4 min each on 4 vCPUs (Intel Xeon).", "PBEsol+U search for the lowest filling of the orbitals (22 atoms, 4 k-points, spin-polarised, light settings): 13 min on 4 vCPUs (Intel Xeon).", "Together these used 9.5 vCPU-hours."]}}